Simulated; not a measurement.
{"formula": "BiInO3", "space_group": "R3c", "property": "Seebeck coefficient against doping and temperature", "of": {"carriers": "electrons"}, "method": {"name": "Boltzmann equation at a constant relaxation time, on r²SCAN's bands with spin–orbit coupling", "program": "The DFT code and BoltzTraP2 26.3.1", "known_error": "In our only tests with gaps over 1 eV in r²SCAN, on three oxides and TiCoSb, whose gaps reach 2.2 eV, it fell short of all 14 measured coefficients, typically by a third."}, "notes": ["BoltzTraP2 interpolated the bands from 200 k-points that symmetry leaves distinct, and misses further points near the edges by about 1 meV.", "Each mass is that of one parabolic band with as many electrons and the same conductivity or Seebeck coefficient.", "The values without an axis are for grains of all orientations side by side.", "While one sign of carrier conducts, the coefficient depends on how the relaxation time changes with energy, and not on its length. The second set of values has scattering in proportion to the density of states, which in doped crystals missed measurements by more, nearly always falling short, and sometimes had the wrong sign.", "The highest power factor is sought among the dopings of 10¹⁷ to 10²¹ per cm³ that give the coefficient the carriers' own sign, and leave the Fermi level within 0.5 eV of the gap.", "Doping only moves the Fermi level in the static crystal's bands, which is crude at 10²¹ per cm³. Phonon drag and polarons are left out, and whether the crystal can be so doped or so heated isn't calculated.", "The remaining notes are on the crystal's structure and ground state.", "With spin–orbit coupling a gap in r²SCAN is usually too narrow, so it needn't be nearer the real one than the gap without."], "values": {"net_doping_per_cm3": [1e+18, 1e+19, 1e+20, 1e+21], "seebeck_coefficient_microvolt_per_K": {"300 K": [-638, -441, -249, -98], "600 K": [-728, -530, -333, -145], "900 K": [-764, -566, -368, -172]}, "seebeck_coefficient_with_scattering_by_density_of_states_microvolt_per_K": {"300 K": [-573, -376, -186, -56], "600 K": [-675, -477, -282, -112], "900 K": [-728, -529, -332, -146]}, "seebeck_coefficient_by_axis_microvolt_per_K": {"a": {"300 K": [-645, -447, -256, -107], "600 K": [-736, -538, -341, -151], "900 K": [-770, -572, -374, -176]}, "c": {"300 K": [-625, -427, -234, -74], "600 K": [-707, -508, -312, -126], "900 K": [-748, -550, -352, -159]}}, "conductivity_over_relaxation_time_1e18_per_ohm_m_s": {"300 K": [0.019, 0.19, 1.9, 15], "600 K": [0.015, 0.15, 1.5, 13], "900 K": [0.013, 0.13, 1.2, 11]}, "conductivity_over_relaxation_time_by_axis_1e18_per_ohm_m_s": {"a": {"300 K": [0.02, 0.19, 1.9, 17], "600 K": [0.016, 0.16, 1.6, 15], "900 K": [0.014, 0.14, 1.4, 13]}, "c": {"300 K": [0.018, 0.18, 1.8, 12], "600 K": [0.013, 0.12, 1.2, 9.6], "900 K": [0.0095, 0.094, 0.93, 7.9]}}, "fermi_level_above_the_conduction_band_bottom_eV": {"300 K": [-0.13, -0.07, 0.0, 0.09], "600 K": [-0.32, -0.2, -0.08, 0.07], "900 K": [-0.53, -0.35, -0.17, 0.03]}, "conductivity_mass_in_electron_masses": {"300 K": [1.5, 1.5, 1.5, 1.9], "600 K": [1.9, 1.9, 1.9, 2.1], "900 K": [2.3, 2.3, 2.3, 2.5]}, "seebeck_mass_in_electron_masses": {"300 K": [3.1, 3.1, 3.1, 3.5], "600 K": [3.1, 3.1, 3.1, 2.9], "900 K": [2.7, 2.7, 2.7, 2.5]}, "highest_power_factor_over_relaxation_time_1e10_W_per_m_K2_s": {"300 K": 15, "600 K": 29, "900 K": 33}, "doping_at_that_power_factor_per_cm3": {"300 K": 6e+20, "600 K": 7e+20, "900 K": 8e+20}, "seebeck_coefficient_at_that_power_factor_microvolt_per_K": {"300 K": -127, "600 K": -175, "900 K": -188}, "gap_of_these_bands_eV": 3.11}, "structure": {"cell": {"a": 5.862, "c": 14.612}, "sites": [["Bi", "6a", 0, 0, 0], ["In", "6a", 0, 0, 0.2165], ["O", "18b", 0.0931, 0.3679, 0.2753]], "relaxed_in": "r²SCAN", "starting_structure": "a calculated one from the Alexandria database"}, "ground_state": {"method": "r²SCAN", "program": "dft", "energy_above_hull_meV_per_atom": 31, "magnetic_order": "none"}, "notes_on_the_results": {"notes": ["The bands have a gap of 3.11 eV, against a gap of 3.54 eV without spin–orbit coupling.", "Within 0.3 eV of their bottom, the conduction bands have minima at a point near k = (0.13, 0.43, 0.99) (6 valleys, in one spin–orbit branch). Here k is in the reciprocal axes of the conventional cell. Valleys with a barrier of under 15 meV between them count as one. Where the coupling parts the spins, a valley that is named for a point may lie beside it.", "The remaining notes are on the crystal's structure and ground state.", "Without spin–orbit coupling, a wide gap in r²SCAN of an oxide of Bi is typically within about 10% of the measured edge of absorption."]}, "run_times": {"this_property": ["r²SCAN+SOC single point with band energies, 2 runs (10 atoms, 4×4×4 k-mesh): 7 s (bands at 40 k-points) and 37 s (bands at 195 k-points) on 16 vCPUs (AMD EPYC).", "r²SCAN+SOC single point with band energies (10 atoms, 4×4×4 k-mesh, bands at 5 k-points): 17 s on 4 vCPUs (AMD EPYC).", "BoltzTraP2, band interpolation and Boltzmann transport (10 atoms, 16 bands, 200 irreducible k-points): 8 s on 4 vCPUs (AMD EPYC).", "BoltzTraP2, band interpolation and search for valleys (10 atoms, 16 bands, 200 irreducible k-points): 4 s on 4 vCPUs (AMD EPYC).", "Together these used 14 vCPU-minutes."]}}